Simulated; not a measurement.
{"what": "the P 2p, O 1s and Si 2p XPS lines at a defect", "defect": "a dangling bond on Si, backed by two Si and one O", "passivant": "P in place of the Si", "place": "0.5 Å into the Si from interface 4, the lower (001) face of Si under SiO₂", "stack": "HfO₂/SiO₂ on Si(001)", "series": ["XPS lines: one dangling bond's passivants (at H114, a dangling bond on Si, backed by two Si and one O) in a stack of HfO₂/SiO₂ on Si(001), by the passivant", "XPS lines: P in place of the Si on the dangling bonds in a stack of HfO₂/SiO₂ on Si(001)", "XPS lines: P in place of the X (X is the site's own atom), at the dangling bond that H114 leaves in a stack of HfO₂/SiO₂ on Si(001), and in stacks of the same bonding, by the channel's share of Ge"], "model": "The clean cell has 289 atoms and is 10.9 × 10.9 Å in the plane. It repeats 16 Å of Si, 6 Å of amorphous SiO₂, 10 Å of amorphous HfO₂ and 6 Å of amorphous SiO₂, with no vacuum. The cell is a periodic stack of 16 Å of Si(001), at its own r²SCAN lattice in the plane, and 10 Å of amorphous HfO₂, of about 9.5 g/cm³, with 6 Å of amorphous SiO₂ between them on each side. The channel's two faces have 24 Si–O and 4 Si–H bonds, and 2 Si–Si between their own atoms. The film has just enough oxygen to close every shell. The learned potentials NEP89 and PET-MAD melted the film and cooled it over about 160 ps, with restraints that kept the faces' chosen bonds, the layers and a small dipole, and kept it from crystallising. It was chosen from several such quenches for a clean gap and a weak field in the channel, in r²SCAN. r²SCAN made and undid 24 defects in it, to let it settle, and relaxed its atoms and its period. A real interface has many local structures, and this is only one model.", "method": "XPS binding energies by ΔSCF in VASP 6.6.1, with plane waves to 420 eV and PAW potentials, in the screened hybrid HSE06, the meta-GGA r²SCAN and the GGA PBEsol, each self-consistent. A binding energy is the total energy with one core electron taken from one atom, less the ground state's, with the atoms held. The valence electrons relax about the hole. The hole is spherical and has no spin, and the other core electrons are frozen, so there are no multiplets, spin–orbit splittings, satellites or widths. The structures were relaxed beforehand in our DFT code's HSE06. The runs have the one k-point (¼, ¼, ¼). The electron leaves the cell, and the hole's periodic images are removed by this study's own solution of Komsa and Pasquarello's model, with the layers' calculated optical permittivities. That leaves a lone hole at its nearest interface, with the thick layer on each side going on for ever, and with any layer of under 8.5 Å between them as it is. No layer has free carriers. The defect has the lowest form that a search found near its site, from starts that were built by rule or proposed by learned potentials. It's named as it was built, and its bonds show what it became. Only a few of the added and near atoms have a hole. Most near ones were picked for a bond to an added atom or for the largest change of their potential in our DFT code, so they aren't typical. Each charge has the spin that a search for lower electronic states found in our DFT code, and keeps it with the hole. Of the charges that stayed at the defect, those given are up to three that HSE06 has lowest as the Fermi level crosses the gap of Si, with the one at its top, and the neutral one of a bare O vacancy. None under −4 was tried, and those over +4 only for some impurities and added protons. The defect's own images are removed by that model too, with static permittivities, and its cell is lined up with the clean stack at the far atoms. The PAW files are H, Hf_sv_GW, O, P_GW and Si_GW. VASP's warning from BRMIX comes once, as a charged cell's run starts from neutral atoms' densities, and is harmless there. Where mixing didn't settle, a run went on by direct minimisation, and any error from FEXCP is that first try's.", "known_errors": "Against measurements, this study's HSE06 values (r²SCAN's at metals) were off on average by 0.32 eV (28.4%) in 55 shifts of atoms at interfaces or defects (with the right sign in 50 of the 51 of 0.3 eV or more), 0.33 eV (12.1%) in 16 shifts between layers (with the right sign in 16 of the 16 of 0.3 eV or more) and 0.42 eV (42% of a typical shift of 1 eV) in 38 lines counted from another element's or from a metal's Fermi level. Our marks are 25% with nine right signs in ten for each of the first two groups, and 0.5 eV for the third. By those, the first misses. Without GeO₂'s values, whose miss led us to change Ge's PAW file, the first group was 0.29 eV (26.6%) off, and the first misses. 49 more measured values have no calculated one. A measured peak's assignment to a bonding is itself often inferred, and some were measured on another shell, as Ga's and Ge's 3d. Of the shifts in the first two groups, O's 12 were 0.50 eV (32.1%) off; Si's 36 were 0.20 eV (10.8%) off. As a test of the frozen core, HSE06's shifts between gas molecules were set against all-electron ΔSCF in PySCF: P 2p was, on average over 2 shifts, 0.44 eV (8%) too large; O 1s was, on average over 15 shifts, 0.02 eV (1%) off; Si 2p was, on average over 5 shifts, 0.26 eV (12%) too large. In r²SCAN, a cell of twice the area moved six shifts in three clean stacks by up to 0.04 eV (4% of a shift of 1 eV), and a 4 × 4 mesh of k-points by up to 0.01. A shift between two layers includes this model's interface dipole. Its error can only be judged from the band offsets, which have the functional's own error too. In our DFT code's HSE06 its barrier for holes from Si into amorphous SiO₂, as a mean over its interfaces, is 0.61 eV (14%) under the median of 4 laboratories' measurements. In our DFT code's HSE06 its barrier for holes from amorphous HfO₂ into amorphous SiO₂, as a mean over its interfaces, is 0.54 eV (53%) under the median of 2 laboratories' measurements. Over this study's defects the size checks average 0.02, 0.03 and 0.07 eV at charges 0, ±1 and ±2 (about 9, 3 and 6% of the initial-state changes), though far-reaching forms have none. At ±3 and ±4, where few have one, the correction for the defect's images averages 0.4 eV (25%). No higher charge has one, so those are the least sure. ", "notes": ["A hole and its periodic images can pull an empty level under the filled ones, and the lowest state then has electrons in that level, which sudden photoemission need not put there. Where that happened or was likely, or the run didn't settle, the value is instead that of the state which direct minimisation reaches from the ground state's orbitals, with no empty bands, of which VASP warns. That is so in PBEsol for O212 in the clean stack and O142 in the clean stack, and in r²SCAN and PBEsol for O247 in the clean stack."], "conventions": "A shift is positive where the binding energy is higher, and counts from a layer's mean line in the clean stack: O 1s from that of the amorphous SiO₂ between interfaces 1 and 2 and Si 2p from that of the Si. A mean line is that of the layer's regular inner atoms, with their mean initial state and the mean screening of up to three of them. A shift's initial-state part is that of the core's Kohn–Sham level in the ground state, and its final-state part is the rest, which comes from how the hole is screened. Each binding energy is calculated as a difference from the same line in a gas, and put on an absolute scale by the measured P 2p₃/₂ at 136.87 eV in PH₃ (as given in Perry, J. Am. Chem. Soc., 97, 4899, 1975, on an old scale that is probably about 0.2 eV low), O 1s at 539.9 eV in H₂O (as given in Huang, J. Chem. Theory Comput., 20, 7990, 2024) and Si 2p at 107.3 eV in SiH₄ (as given in Ozaki, arXiv:1607.05544, 2016). A shift uses no measured value. The valence edge of Si is its bulk's, at the layer's middle in the clean stack, in each functional's own bands, and a crystal's includes spin–orbit coupling. Its distance from this cell's last filled level is our DFT code's, with r²SCAN's for PBEsol. A measurement from the Fermi level is higher by that level's height over the edge. An IAO charge is an atom's charge in our DFT code's intrinsic atomic orbitals, in HSE06, without the hole. Atoms keep their numbers in the clean stack. A depth counts from the plane that divides two layers, which an interface's own atoms can lie on either side of. Interface 1 is the upper (001) face of Si under SiO₂. Interface 2 is the first interface of SiO₂ with HfO₂. Interface 3 is the second interface of SiO₂ with HfO₂. Interface 4 is the lower (001) face of Si under SiO₂. Added atoms follow the last. A change is an atom's binding energy with the defect, less its own in the clean stack. Places in Å count from the defect's centre, with z across the layers.", "mean_lines_of_the_clean_stack": [{"line": "Si 2p", "layer": "Si", "inner_atoms": 64, "of_which_a_hole_counts_in_the_mean": 1, "shift_eV": "the zero", "Si 2p binding energy from the valence edge of Si, eV": {"HSE06": 99.13, "r²SCAN": 99.28, "PBEsol": 99.59}, "standard_deviation_of_their_initial_state_shifts_in_PBEsol_eV": 0.07, "slope_of_the_layer's_initial_state_shifts_along_z_in_PBEsol_eV_per_nm": 0.03, "part of the line that is screening by the other layers, in the continuum model, eV": 0.02}, {"line": "Si 2p", "layer": "amorphous SiO₂ between interfaces 1 and 2", "inner_atoms": 9, "of_which_a_hole_counts_in_the_mean": 3, "shift_eV": {"HSE06": 3.74, "r²SCAN": 3.83, "PBEsol": 3.45}, "Si 2p binding energy from the valence edge of Si, eV": {"HSE06": 102.87, "r²SCAN": 103.11, "PBEsol": 103.04}, "standard_deviation_of_their_initial_state_shifts_in_PBEsol_eV": 0.21, "slope_of_the_layer's_initial_state_shifts_along_z_in_PBEsol_eV_per_nm": -0.34, "part of the line that is screening by the other layers, in the continuum model, eV": -0.54}, {"line": "O 1s", "layer": "amorphous SiO₂ between interfaces 1 and 2", "inner_atoms": 14, "of_which_a_hole_counts_in_the_mean": 3, "shift_eV": "the zero", "O 1s binding energy from the valence edge of Si, eV": {"HSE06": 531.96, "r²SCAN": 532.28, "PBEsol": 532.44}, "standard_deviation_of_their_initial_state_shifts_in_PBEsol_eV": 0.16, "slope_of_the_layer's_initial_state_shifts_along_z_in_PBEsol_eV_per_nm": -0.34, "part of the line that is screening by the other layers, in the continuum model, eV": -0.54}, {"line": "O 1s", "layer": "amorphous HfO₂", "inner_atoms": 27, "of_which_a_hole_counts_in_the_mean": 3, "shift_eV": {"HSE06": -1.33, "r²SCAN": -1.4, "PBEsol": -1.32}, "O 1s binding energy from the valence edge of Si, eV": {"HSE06": 530.63, "r²SCAN": 530.88, "PBEsol": 531.12}, "standard_deviation_of_their_initial_state_shifts_in_PBEsol_eV": 0.23, "slope_of_the_layer's_initial_state_shifts_along_z_in_PBEsol_eV_per_nm": 0.02, "part of the line that is screening by the other layers, in the continuum model, eV": 0.01}, {"line": "Si 2p", "layer": "amorphous SiO₂ between interfaces 3 and 4", "inner_atoms": 8, "of_which_a_hole_counts_in_the_mean": 3, "shift_eV": {"HSE06": 3.92, "r²SCAN": 4.01, "PBEsol": 3.61}, "Si 2p binding energy from the valence edge of Si, eV": {"HSE06": 103.06, "r²SCAN": 103.29, "PBEsol": 103.2}, "standard_deviation_of_their_initial_state_shifts_in_PBEsol_eV": 0.54, "slope_of_the_layer's_initial_state_shifts_along_z_in_PBEsol_eV_per_nm": -0.11, "part of the line that is screening by the other layers, in the continuum model, eV": -0.56}, {"line": "O 1s", "layer": "amorphous SiO₂ between interfaces 3 and 4", "inner_atoms": 16, "of_which_a_hole_counts_in_the_mean": 3, "shift_eV": {"HSE06": 0.06, "r²SCAN": 0.05, "PBEsol": 0.03}, "O 1s binding energy from the valence edge of Si, eV": {"HSE06": 532.02, "r²SCAN": 532.33, "PBEsol": 532.47}, "standard_deviation_of_their_initial_state_shifts_in_PBEsol_eV": 0.33, "slope_of_the_layer's_initial_state_shifts_along_z_in_PBEsol_eV_per_nm": -0.11, "part of the line that is screening by the other layers, in the continuum model, eV": -0.53}], "the_same_atoms_in_the_clean_stack": [{"atom": "O110", "place": "at interface 4", "bonds_angstrom": {"Si3": 1.631, "Si4": 1.635}, "bond_angles_degrees": [148], "iao_charge": -0.9, "O 1s shift, eV": {"HSE06": -1.19, "r²SCAN": -1.18, "PBEsol": -1.14}, "parts_of_PBEsol's_shift_eV": {"initial_state": -0.16, "final_state": -0.98}}, {"atom": "Si15", "place": "1.8 Å into the Si from interface 4", "bonds_angstrom": {"Si7": 2.346, "Si4": 2.347, "Si20": 2.348, "Si23": 2.356}, "iao_charge": -0.14, "Si 2p shift, eV": {"HSE06": -0.2, "r²SCAN": -0.2, "PBEsol": -0.19}, "parts_of_PBEsol's_shift_eV": {"initial_state": -0.32, "final_state": 0.13}}], "with_the_defect": [{"charge": "0", "net_spin_moment_mu_B": 0, "Fermi levels at which our DFT code's HSE06 has it lowest of the charges that stayed at the defect, in eV over the valence edge of Si where that layer comes nearest, in a gap of 1.13 eV": [0.0, 1.13], "place": "0.4 Å into the Si from interface 4", "new_bonds_angstrom": {"Si10–P290": 2.31, "Si15–P290": 2.31, "O110–P290": 1.63}, "atoms_with_a_hole": [{"atom": "P290", "which": "added", "place": "0.4 Å into the Si from interface 4", "bonds_angstrom": {"O110": 1.634, "Si10": 2.305, "Si15": 2.312}, "bond_angles_degrees": [99, 99, 108], "iao_charge": 0.36, "P 2p₃/₂ binding energy from the valence edge of Si, eV": {"HSE06": 129.6, "r²SCAN": 129.79, "PBEsol": 129.94}}, {"atom": "O110", "which": "bonded to the added P", "place": "at interface 4", "bonds_angstrom": {"P290": 1.634, "Si3": 1.645}, "bond_angles_degrees": [153], "iao_charge": -0.86, "O 1s shift, eV": {"HSE06": -1.02, "r²SCAN": -1.0, "PBEsol": -0.96}, "parts_of_PBEsol's_shift_eV": {"initial_state": 0.25, "final_state": -1.21}, "change_eV": {"HSE06": 0.17, "r²SCAN": 0.18, "PBEsol": 0.19}, "parts_of_PBEsol's_change_eV": {"initial_state": 0.41, "final_state": -0.22}}, {"atom": "Si15", "which": "bonded to the added P", "place": "1.8 Å into the Si from interface 4", "bonds_angstrom": {"P290": 2.312, "Si20": 2.348, "Si23": 2.365, "Si7": 2.371}, "iao_charge": -0.02, "Si 2p shift, eV": {"HSE06": 0.07, "r²SCAN": 0.07, "PBEsol": 0.05}, "parts_of_PBEsol's_shift_eV": {"initial_state": -0.03, "final_state": 0.08}, "change_eV": {"HSE06": 0.28, "r²SCAN": 0.27, "PBEsol": 0.24}, "parts_of_PBEsol's_change_eV": {"initial_state": 0.29, "final_state": -0.05}}], "near_atoms_angstrom": {"P290": [0.0, 0.0, 0.0], "O110": [-1.11, -1.15, -0.34], "Si10": [-1.3, 1.39, 1.3], "Si15": [1.37, -1.22, 1.4], "Si3": [-2.14, -2.37, 0.06], "Si19": [-2.66, 0.06, 2.68], "Si18": [0.1, 2.79, 2.64], "Si7": [2.98, -2.45, 0.17], "Si20": [0.15, -2.66, 2.8], "Si23": [2.83, 0.12, 2.7], "Si1": [-2.55, 3.1, 0.09], "O115": [2.9, 2.59, -1.2], "O113": [-2.33, -3.12, -1.36], "O155": [-1.83, -1.42, -3.46], "O117": [2.59, -3.07, -1.29], "Si11": [-3.94, -1.31, 1.21], "O108": [4.12, -1.33, -0.1]}, "PBEsol's initial-state changes of the near atoms' lines, with no hole, eV": {"O110 1s": 0.41, "Si10 2p": 0.27, "Si15 2p": 0.29, "Si3 2p": 0.11, "Si19 2p": -0.03, "Si18 2p": 0.01, "Si7 2p": 0.04, "Si20 2p": -0.02, "Si23 2p": 0.02, "Si1 2p": 0.05, "O115 1s": -0.04, "O113 1s": 0.03, "O155 1s": -0.01, "O117 1s": -0.01, "Si11 2p": 0.03, "O108 1s": 0.01}}], "agreement_of_the_functionals_on_the_changes": {"margin": 0.1, "all methods": {"on_each_atom's_sign": {"agree": 2, "disagree": 0}, "on_each_pair's_order": {"agree": 0, "disagree": 0, "too_close_to_tell": 1}}, "r²SCAN against HSE06": {"on_each_atom's_sign": {"agree": 2, "disagree": 0}, "on_each_pair's_order": {"agree": 0, "disagree": 0, "too_close_to_tell": 1}, "mean_difference": 0.0, "mean_absolute_difference_as_percent_of_the_mean_size": 4.4, "mean_absolute_difference_in_changes_between_atoms_as_percent_of_their_mean_size": 18.2}, "PBEsol against HSE06": {"on_each_atom's_sign": {"agree": 2, "disagree": 0}, "on_each_pair's_order": {"agree": 0, "disagree": 0, "too_close_to_tell": 1}, "mean_difference": -0.01, "mean_absolute_difference_as_percent_of_the_mean_size": 13.3, "mean_absolute_difference_in_changes_between_atoms_as_percent_of_their_mean_size": 54.5}}, "median minutes for one hole on 32 CPUs, with each functional starting from the last one's orbitals": {"PBEsol": 8.6, "r²SCAN": 9.6, "HSE06": 66.5}, "run_times": ["single points of the ground state in VASP, in PBEsol, then r²SCAN, then HSE06, 2 runs (288 to 289 atoms): 4,822 to 6,422 s each on 32 vCPUs (AMD EPYC).", "single points with a core hole in VASP, in PBEsol, then r²SCAN, then HSE06, 21 runs (288 to 289 atoms): 3,079 to 15,198 s each on 32 vCPUs (AMD EPYC, Intel Xeon).", "single points with a core hole and no empty bands in VASP, from PBEsol's ground state, in PBEsol, 2 runs (289 atoms): 445 to 463 s each on 32 vCPUs (AMD EPYC).", "single points with a core hole and no empty bands in VASP, from PBEsol's ground state, in PBEsol, then r²SCAN (289 atoms): 1,082 s on 32 vCPUs (AMD EPYC)."]}